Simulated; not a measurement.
{"formula": "LaTiN2", "space_group": "Pmmn", "property": "relaxed structure and formation energy", "method": {"name": "r²SCAN", "program": "dft", "known_error": "On compounds other than oxides and halides in our tests, it missed measured formation enthalpies by 0.06 eV per atom and volumes by 1.6% on average. Its competing phases and elements may have used one too. Put on one zero, their energies agreed within 0.13 meV per atom in nine of ten, but about one magnetic run in fifty ended in another state."}, "notes": ["A learned potential took the relaxation's first steps, and DFT finished it. No distortion of lower symmetry was looked for, except any that an order of spins or orbitals brings, so the crystal may be unstable against one.", "The hull is built from a list of measured and predicted phases of these elements, in the same method. Most of those were relaxed by a learned potential and then loosely by DFT, which in a few left the potential's cell as it was.", "In our tests the cohesive energies of 22 transition metals missed by 0.4 eV per atom on average, and a compound carries its elements' errors in proportion.", "The states at the Fermi level are averaged over about 0.1 eV.", "A label such as N1 counts that element's sites, in the structure's order.", "The formation energy is relative to double hcp La, ω-Ti (lower in r²SCAN than its usual form) and N₂ molecules.", "Our list of phases has no other structure of this formula, so none was compared."], "values": {"formation_energy_eV_per_atom": -1.715, "energy_above_hull_meV_per_atom": 22, "cohesive_energy_eV_per_atom": 6.26, "band_gap_eV": 0.0, "states_at_fermi_level_per_eV_per_atom": 0.39, "unenhanced_sommerfeld_coefficient_mJ_per_K2_per_mol_of_atoms": 0.91, "density_g_per_cm3": 6.37, "volume_Å3_per_atom": 13.99, "magnetic_order": "none", "dimensions_of_bonding": 3, "is_polar": false, "nearest_neighbours_Å": {"Ti–N": 1.97, "La–N": 2.52}, "neighbours": {"La": "7 N (1 at 2.52, 4 at 2.70 and 2 at 2.82 Å), 5 Ti (1 at 3.28 and 4 at 3.37 Å) and 6 La (2 at 3.51 and 4 at 3.66 Å)", "Ti": "5 N (1 at 1.97 and 4 at 2.06 Å), 4 Ti at 2.98 Å and 5 La (1 at 3.28 and 4 at 3.37 Å) [TiN₅ trigonal bipyramid]", "N1": "1 Ti at 1.97 Å and 5 La (1 at 2.52 and 4 at 2.70 Å)", "N2": "4 Ti at 2.06 Å and 2 La at 2.82 Å"}, "lowest_mixture_of_other_formulas": [{"formula": "LaN", "space_group": "I4mm", "share_of_atoms": 0.5, "formation_energy_eV_per_atom": -1.531, "structure_is_from": "our own calculations"}, {"formula": "TiN", "space_group": "Fm-3m", "share_of_atoms": 0.5, "formation_energy_eV_per_atom": -1.943, "structure_is_from": "the Materials Project"}], "energy_above_that_mixture_meV_per_atom": 22}, "structure": {"origin_choice": 2, "cell": {"a": 3.51, "b": 4.098, "c": 7.78}, "sites": [["La", "2a", 0.25, 0.25, 0.1593], ["Ti", "2a", 0.25, 0.25, 0.5815], ["N", "2a", 0.25, 0.25, 0.8352], ["N", "2b", 0.25, 0.75, 0.5575]], "relaxed_in": "r²SCAN", "before_relaxation": {"source": "a calculated one, made by putting other elements into a structure from the Materials Project or the Crystallography Open Database and relaxing it with the learned potential PET-OMat", "space_group": "Pmmn", "origin_choice": 2, "cell": {"a": 3.508, "b": 4.119, "c": 7.809}, "sites": [["La", "2a", 0.25, 0.25, 0.1587], ["Ti", "2a", 0.25, 0.25, 0.5806], ["N", "2a", 0.25, 0.25, 0.8375], ["N", "2b", 0.25, 0.75, 0.5636]]}}, "notes_on_the_results": {"notes": ["Through its 7 N, La shares faces with 2 La, edges with 6 La and 5 Ti, and corners with 4 La and 3 Ti. Through its 5 N, Ti shares edges with 5 La and 4 Ti, and corners with 3 La and 4 Ti (Ti–N–Ti 117 to 170°).", "The LaN in the mixture lies 12 meV per atom below a measured form, which is in space group Fm-3m (COD 1537959).", "No lower state came from starting with parallel or opposed spins."]}, "run_times": {"relaxation_and_ground_state": ["r²SCAN single point, 11 runs: from 7 s (8 atoms, 320 k-points, light settings) to 26 s (8 atoms, 320 k-points, spin-polarised, light settings) on 4 vCPUs, summing to 2.3 min.", "r²SCAN single point, 2 runs (16 atoms, 160 k-points, spin-polarised, light settings): 8 to 20 s each on 16 vCPUs.", "r²SCAN relaxation (8 atoms, 336 k-points, 6 steps): 9 s on 16 vCPUs (AMD EPYC).", "r²SCAN single point with band energies (8 atoms, 432 k-points, bands at 324 k-points): 22 s on 4 vCPUs (Intel Xeon Platinum 8488C).", "Together these used 20 vCPU-minutes."]}}